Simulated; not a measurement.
{"formula": "Ba2MnS3", "space_group": "Pnma", "property": "lattice thermal conductivity", "of": {"temperature_K": 300}, "method": {"name": "the phonons' Boltzmann equation with three-phonon, four-phonon and isotope scattering but none by spins, and wave-like tunnelling between branches, on forces from r²SCAN+rVV10", "program": "The DFT code, phono3py 4.13 and FourPhonon 1.3, with our own scripts for the force constants", "known_error": "In our test of r²SCAN near 300 K on 44 crystals that are bonded in three dimensions, it lay typically 13% above single crystals' measured values and 50% above polycrystals', and one in ten was off by a factor of 2. None of those was a metal or a magnet, or held hydrogen."}, "notes": ["The conductivity is a mean over directions, for the perfect lattice as it is at 0 K, whether or not that survives to this temperature.", "The force constants were fitted to the forces in 30 randomly displaced supercells, with Born charges found by perturbation theory with PBEsol+U, on the crystal as relaxed in that, with a U of 3.9 eV on Mn.", "The strongest bonds set the cubic forces' share, which says little of a loosely held atom.", "The carriers' medians are weighted by the heat that each mode carries, and that of the free path needn't be the product of the other two. These medians follow whichever modes still carry the heat, so more scattering can raise them.", "Branches are counted from the lowest at each wavevector.", "The phonons' mesh has 273 wavevectors, and a listed mode's share of the heat is that of all its equivalent wavevectors together. The modes nearest Γ also stand for the longer waves that the mesh misses, so their shares, and those of the lowest frequencies, depend on the mesh.", "Tunnelling between branches is in the conductivity, and is left out of the shares of the heat and of the medians.", "The grains' walls are taken to scatter every phonon. The values by axis within one grain have the bulk crystal's tunnelling.", "An element's sites are numbered in the order in which the structure lists them.", "The heat capacity and the diffusivity too are the vibrations' alone.", "Wavevectors q are in the reciprocal axes of the conventional cell.", "The remaining notes are on the crystal's structure and ground state.", "Without a U, the gap in r²SCAN+rVV10 of a compound with moments on an open d shell can be several times too narrow.", "r²SCAN+rVV10 can choose the wrong magnetic order, or give one to a crystal that really has none."], "values": {"conductivity_W_per_m_K": 2.5, "conductivity_by_axis_W_per_m_K": {"a": 2.2, "b": 3.3, "c": 1.9}, "isotopically_pure_conductivity_W_per_m_K": 2.5, "conductivity_in_100_nm_grains_W_per_m_K": 1.7, "conductivity_by_axis_within_one_100_nm_grain_W_per_m_K": {"a": 1.5, "b": 2.4, "c": 1.1}, "frequency_below_which_heat_is_carried_in_100_nm_grains_cm-1": {"50%": 50, "90%": 119}, "percent_of_heat_by_the_lowest_three_branches_in_100_nm_grains": 47, "lattice_thermal_diffusivity_mm2_per_s": 1.7, "isochoric_heat_capacity_MJ_per_m3_K": 1.45, "heat_carriers": {"median_free_path_nm": 42, "median_speed_km_per_s": 2.2, "median_lifetime_ps": 15, "percent_of_heat_capacity_that_carries_half_the_heat": 0.78}, "frequency_below_which_heat_is_carried_cm-1": {"50%": 38, "90%": 99}, "percent_of_heat_by_frequency_cm-1": {"0 to 20": 13, "20 to 40": 39, "40 to 60": 22, "60 to 80": 11, "80 to 100": 5, "100 to 120": 3, "120 to 140": 3, "over 140": 3}, "percent_of_heat_by_branch": {"1": 23, "2": 18, "3": 16, "4": 5, "5": 12, "6": 2, "7 to 72": 24}, "modes_that_carry_the_most_heat": [{"branch": 3, "at": "q = (0, 1/13, 0)", "equivalent_wavevectors": 2, "frequency_cm-1": 26, "speed_km_per_s": 4.3, "lifetime_ps": 49, "percent_of_heat": 3.3}, {"branch": 5, "at": "q = (1/7, 0, 1/3)", "equivalent_wavevectors": 4, "frequency_cm-1": 36, "speed_km_per_s": 4.0, "lifetime_ps": 28, "percent_of_heat": 3.0}, {"branch": 3, "at": "q = (1/7, 0, 0)", "equivalent_wavevectors": 2, "frequency_cm-1": 22, "speed_km_per_s": 4.0, "lifetime_ps": 55, "percent_of_heat": 2.9}, {"branch": 5, "at": "q = (0, 1/13, 1/3)", "equivalent_wavevectors": 4, "frequency_cm-1": 38, "speed_km_per_s": 4.1, "lifetime_ps": 24, "percent_of_heat": 2.8}, {"branch": 5, "at": "q = (1/7, 1/13, 1/3)", "equivalent_wavevectors": 8, "frequency_cm-1": 45, "speed_km_per_s": 3.9, "lifetime_ps": 15, "percent_of_heat": 2.6}, {"branch": 3, "at": "q = (0, 0, 1/3)", "equivalent_wavevectors": 2, "frequency_cm-1": 28, "speed_km_per_s": 4.2, "lifetime_ps": 32, "percent_of_heat": 2.5}, {"branch": 1, "at": "q = (1/7, 1/13, 1/3)", "equivalent_wavevectors": 8, "frequency_cm-1": 24, "speed_km_per_s": 2.3, "lifetime_ps": 39, "percent_of_heat": 2.4}, {"branch": 2, "at": "q = (0, 0, 1/3)", "equivalent_wavevectors": 2, "frequency_cm-1": 17, "speed_km_per_s": 2.5, "lifetime_ps": 84, "percent_of_heat": 2.3}], "heat_capacity_weighted_anharmonic_linewidth_percent_of_frequency": 1.5, "cubic_forces_at_classical_thermal_displacements_percent_of_harmonic": 20, "four_phonon_percent_of_heat_carrying_phonons_scattering": 5, "tunnelling_percent_of_conductivity": 5}, "structure": {"cell": {"a": 8.795, "b": 4.295, "c": 17.057}, "sites": [["Ba", "4c", 0.0814, 0.25, 0.2131], ["Ba", "4c", 0.2417, 0.25, 0.9557], ["Mn", "4c", 0.1267, 0.25, 0.6326], ["S", "4c", -0.0053, 0.25, 0.3989], ["S", "4c", 0.1808, 0.25, 0.7709], ["S", "4c", 0.372, 0.25, 0.5723]], "relaxed_in": "r²SCAN+rVV10", "starting_structure": "a measured one from the Crystallography Open Database"}, "ground_state": {"method": "r²SCAN+rVV10", "program": "dft", "energy_above_hull_meV_per_atom": 0, "magnetic_order": "antiferromagnetic"}, "notes_on_the_results": {"notes": ["The forces are those of the antiferromagnetic state that was calculated, at 0 K. Its spins then have less symmetry than the crystal, so the fit averages the force constants over their domains, and misses the harmonic forces by 0.3%. Heat that the spins carry is left out, and so is their scattering of phonons. That scattering would lower the lattice's part, above all where the spins are disordered. In our test at 300 K, MnF₂, MnO and MnTe, and NiO and Fe₂O₃ with a U, came out at 0.7 to 1.4 times their measured conductivities, but Cr₂O₃ at 3.4 times.", "The conductivity would be 5% higher without four-phonon scattering, and 1% lower in the relaxation-time approximation.", "Our own correction for the longest sound waves, which phono3py's mesh samples poorly, gives 14% of the conductivity.", "Tunnelling isn't calculated again for the mean values without four-phonon scattering, with one isotope of each element and in grains, but is held at 0.13 W/(m K).", "By the fitted force constants, the lowest optical mode at Γ is 41 cm⁻¹, moving the atoms mostly along a, with 75% of its kinetic energy on Ba (62% on Ba1 and 12% on Ba2) and 17% on S (13% on S2); and the lowest mode of the waves that double the cell, at q = (0, 0, 1/2), is 24 cm⁻¹, moving the atoms mostly along b, with 66% of its kinetic energy on Ba (34% on Ba2 and 32% on Ba1), 22% on S and 12% on Mn. Under 40 cm⁻¹ the fit can be off by tens of cm⁻¹, and can hide a weak instability.", "A separate calculation of its harmonic spectrum, by frozen waves, found no imaginary mode at its own wavevectors."]}, "run_times": {"this_property": ["Drawing of randomly displaced supercells: 3 s on 4 vCPUs (Intel Xeon).", "r²SCAN+rVV10 single point, 32 runs (spin-polarised): from 55 s (144 atoms, 2 k-points) to 4.5 min (144 atoms, 2×2×2 k-mesh) on 16 vCPUs (AMD EPYC), summing to 61 min.", "r²SCAN+rVV10 single point, 2 runs (240 atoms, 2×2×2 k-mesh, spin-polarised): 4.6 to 4.7 min each on 32 vCPUs (AMD EPYC).", "PBEsol+U single point, 2 runs (48 atoms, spin-polarised): 15 s (8 k-points) and 28 s (36 k-points) on 16 vCPUs (AMD EPYC).", "PBEsol+U relaxation (48 atoms, 8 k-points, spin-polarised, 5 steps): 25 s on 16 vCPUs (AMD EPYC).", "PBEsol+U single point with band energies, 2 runs (48 atoms, 36 k-points, spin-polarised): 34 s (bands at 5 k-points) and 86 s (bands at 34 k-points) on 16 vCPUs (AMD EPYC).", "PBEsol+U DFPT permittivity and Born charges with their ground state (48 atoms, 18 k-points, 6×6×6 k-mesh for the field's response in a reduced basis, spin-polarised): 30 min on 32 vCPUs (Intel Xeon).", "phono3py and FourPhonon, phonon Boltzmann transport with three-phonon scattering and randomly sampled four-phonon processes, after a fit of force constants to given forces (24 atoms, 273 three-phonon q-points): 5.0 min on 16 vCPUs (AMD EPYC).", "Together these used 39 vCPU-hours."]}}